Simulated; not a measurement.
{"material": "amorphous SiO₂/largely crystalline HfO₂ with an oxide layer of 50% Nd and 50% Sc", "family": "dipole layers between amorphous silica and largely crystalline hafnia", "design": {"dopant": "Sc", "codopant": "Nd", "share": 50}, "added_cations_1e14_per_cm2": {"Nd": 3.63, "Sc": 3.63}, "method": "Learned potentials made this structure. NEP89 quenched the two films, and PET-MAD relaxed them, and then, with every mass set to 25 u, melted the middle of the stack at 5000 K, held it at 3200 K for 4.5 ps, cooled it to 1400 K in 9 ps and then to 100 K, and relaxed it. r²SCAN in our DFT code at 500 eV (PAW, Γ point, dipole correction) then relaxed it for up to 12 steps, towards 0.12 eV/Å. Atoms tagged 0 stayed where the potentials put them, and those tagged 2 moved as one body. The undoped stacks' and crystalline oxides' values were calculated beforehand in our DFT code, with the same PAW files. A threshold shift is the vacuum step of a blank, which is the same stack with a layer of HfO₂, less this stack's. The learned potential is poor for open 4f shells, so it melted La in place of Nd, and only the DFT relaxation tells the two apart. There Nd is trivalent, with its 4f electrons held in the core, so their levels are left out of the gap.", "check_against_measurements": "This method missed its check: for six elements, differences between mean shifts were 0.32 V off, where 0.25 was allowed and predicting no change gives 0.44. That supports a large change's direction, and not its size. The other quantities are unchecked. No measured shift was compared for Nd. Measured with Sc alone, in other stacks: −0.05 V for a whole film of its oxide, with fixed charge taken out (Adachi et al., ECS Transactions 11(4), 157, 2007).", "limits": "There is no silicon channel, gate metal or fixed charge, and the layer was put at the interface by hand. The potentials have no explicit long-range electrostatics. PET-MAD's energies favour large dipoles more than r²SCAN's do, so it probably exaggerates differences between layers. The slab's free faces can set its gap. The melt's height is fixed by an assumed volume for each oxide, which the added thickness mostly repeats.", "note": "This is one small glass. Its step scatters from glass to glass by 0.6 to 1.2 V, depending on the layer, so only the mean of many is a prediction. A state's shares are as our DFT code divides it among the atoms, and another division would give other shares.", "caution": "Some of these results are doubtful; see the notes after them.", "zero_of_the_shifts": "The blank only adds HfO₂ to HfO₂, which should shift nothing, yet its vacuum step lies 0.26 ± 0.05 V from that of the stack with no layer, for an unknown cause. So the zero of these shifts is unsure by about that much, and those from the blank were mostly more negative than the measured ones.", "threshold_shift_of_all_cells_V": {"mean": -0.433, "standard_error": 0.063, "cells": 128, "mean_from_the_stack_with_no_layer": -0.168}, "r2SCAN": {"vacuum_step_hafnia_less_silica_eV": -0.219, "slab_gap_eV": 3.92, "highest_filled_state_shares": {"O": 0.93, "Si": 0.02, "Hf": 0.0, "Sc": 0.0, "Nd": 0.05}, "lowest_empty_state_shares": {"O": 0.59, "Si": 0.29, "Hf": 0.01, "Sc": 0.02, "Nd": 0.09}, "threshold_shift_V": -1.421, "largest_force_left_eV_per_angstrom": 0.079, "dopants": {"Nd": {"effective_coordination_number": 4.84, "oxygen_bond_angstrom": 2.36, "share_of_its_oxygens_on_Si": 0.47, "share_of_its_oxygens_on_Hf": 0.47}, "Sc": {"effective_coordination_number": 4.29, "oxygen_bond_angstrom": 2.014, "share_of_its_oxygens_on_Si": 0.5, "share_of_its_oxygens_on_Hf": 0.56}}, "Si_O_Si_bridges": 40, "oxygens_on_one_Si": 15, "O_O_bonds": 0}, "HSE06_on_that_structure": {"vacuum_step_hafnia_less_silica_eV": -0.31, "slab_gap_eV": 4.869}, "structure_from_the_learned_potentials": {"cell_angstrom": [10.5, 10.5, 29.0], "elements": "O O Si O Si O Si O O O O Si O Si O O Si O O O O O O Si O O O O Si O O O Si Si Si O O Si O O Si O Si O O Si Si O O Si O Si Si O Si Si O O O O O O O O O O O Si O O Si Si O O Hf Hf O O O Hf Hf O O O O Hf Hf O Hf O Hf Hf O O O O O O O Hf Hf O O O O O O O O O Hf Hf O O O Hf Hf O O Hf O Hf O O O O Hf O Hf Hf O Hf Hf O O O O O Hf O Hf O O O Sc O Sc O O Nd O Sc O Nd O O O O Nd O O Sc Nd O", "tags": "00001100111011010101000000110000100001011011001110101111010001100100101011122122111212212221211121221111211112211212122221222111222112221212122111111111111111111111", "positions_angstrom": [[2.664, 7.051, 7.433], [5.564, 3.476, 7.904], [6.219, 0.589, 6.934], [2.446, 10.055, 8.844], [4.466, 4.286, 11.677], [6.158, 0.336, 12.701], [6.163, 3.412, 6.404], [1.375, 8.033, 5.4], [5.836, 8.01, 17.304], [6.768, 6.65, 9.972], [10.064, 7.28, 12.214], [8.824, 4.387, 7.222], [2.418, 1.635, 13.207], [9.84, 3.048, 16.163], [7.292, 1.156, 8.046], [1.019, 5.764, 10.652], [5.41, 6.345, 5.91], [4.129, 7.223, 9.715], [6.736, 7.254, 5.601], [9.978, 10.448, 9.536], [0.376, 8.959, 7.652], [8.032, 5.595, 7.902], [9.531, 3.603, 8.462], [0.558, 3.048, 8.484], [3.46, 4.846, 8.483], [6.916, 9.828, 6.2], [10.13, 3.479, 20.147], [5.264, 3.777, 12.956], [0.179, 8.973, 6.053], [4.008, 6.889, 5.216], [3.392, 2.081, 8.505], [5.607, 4.732, 5.587], [1.317, 4.294, 11.232], [7.649, 8.38, 6.392], [3.836, 6.4, 8.36], [9.908, 4.815, 6.081], [5.872, 1.86, 5.937], [8.808, 7.612, 13.228], [5.21, 6.528, 7.509], [0.965, 8.406, 10.222], [6.851, 9.675, 11.845], [7.77, 8.082, 8.002], [5.423, 7.145, 10.699], [9.373, 6.903, 9.708], [9.162, 8.438, 5.754], [3.307, 0.58, 7.882], [7.981, 6.808, 8.936], [8.143, 8.984, 12.598], [0.495, 3.701, 12.47], [0.934, 4.253, 5.976], [2.834, 4.334, 11.924], [4.21, 3.451, 8.768], [8.2, 0.728, 9.477], [7.682, 2.286, 19.331], [0.811, 9.555, 9.061], [5.899, 9.523, 16.571], [0.987, 2.714, 5.354], [4.692, 3.477, 10.317], [1.383, 4.032, 7.505], [1.86, 5.415, 5.343], [4.829, 0.07, 7.63], [1.158, 3.161, 10.009], [7.35, 10.108, 10.317], [2.594, 0.757, 6.427], [7.766, 3.491, 6.422], [8.664, 1.913, 10.407], [0.278, 0.039, 5.547], [2.464, 6.873, 5.813], [7.12, 9.778, 15.594], [0.528, 1.597, 7.736], [0.098, 7.111, 10.719], [1.073, 1.298, 6.206], [5.372, 3.59, 20.142], [5.71, 8.468, 11.559], [0.402, 5.214, 19.071], [2.437, 8.651, 23.363], [0.967, 8.654, 21.969], [9.024, 8.185, 17.313], [8.938, 8.662, 21.762], [2.439, 1.649, 23.362], [9.282, 8.797, 19.285], [0.85, 8.713, 18.345], [2.284, 6.379, 19.604], [1.291, 10.402, 23.784], [10.436, 10.314, 20.217], [2.438, 5.147, 23.36], [10.355, 3.4, 22.247], [0.826, 2.851, 15.503], [7.692, 5.153, 23.347], [3.736, 6.9, 23.733], [5.101, 6.902, 22.257], [2.2, 9.94, 17.125], [3.735, 10.4, 23.738], [0.296, 5.968, 17.231], [10.36, 3.167, 17.721], [6.39, 4.841, 15.334], [8.938, 1.652, 21.765], [5.226, 10.498, 20.202], [0.97, 5.15, 21.964], [5.099, 10.401, 22.26], [3.884, 5.091, 19.393], [4.973, 6.824, 20.062], [4.423, 9.477, 15.871], [4.494, 6.791, 14.515], [3.684, 8.655, 21.777], [3.278, 3.664, 15.62], [2.251, 8.028, 16.199], [5.746, 2.147, 15.448], [4.328, 2.555, 17.997], [6.213, 8.653, 21.964], [5.102, 3.401, 22.257], [2.138, 2.662, 17.212], [8.866, 1.77, 16.011], [6.216, 1.65, 21.97], [7.659, 6.497, 13.307], [10.357, 6.902, 22.246], [1.944, 8.257, 19.929], [8.988, 6.905, 23.715], [6.545, 10.4, 23.782], [7.69, 8.653, 23.349], [8.941, 5.154, 21.762], [7.545, 4.228, 19.76], [1.291, 3.402, 23.784], [8.987, 10.404, 23.725], [3.687, 1.648, 21.776], [8.943, 0.145, 18.275], [9.98, 1.58, 19.255], [10.472, 7.131, 20.112], [7.693, 1.65, 23.353], [10.353, 10.404, 22.25], [3.736, 3.397, 23.733], [5.516, 8.656, 19.321], [5.718, 1.638, 19.172], [6.216, 5.153, 21.963], [6.546, 3.405, 23.778], [1.294, 6.899, 23.778], [2.858, 1.047, 16.202], [8.986, 3.403, 23.718], [0.266, 7.762, 16.31], [3.687, 5.148, 21.777], [5.125, 3.784, 16.477], [0.969, 1.653, 21.968], [6.547, 6.904, 23.777], [3.378, 9.038, 18.717], [4.075, 7.268, 16.277], [9.119, 1.329, 13.321], [5.854, 5.791, 13.683], [7.404, 8.388, 19.513], [5.914, 0.018, 17.869], [7.532, 2.625, 14.037], [0.412, 9.845, 16.064], [8.943, 10.29, 16.307], [4.23, 5.547, 17.492], [7.981, 5.977, 16.744], [9.03, 4.256, 15.501], [6.62, 4.402, 17.994], [2.18, 4.035, 18.805], [9.543, 7.68, 14.688], [10.493, 1.279, 11.825], [1.32, 1.097, 18.291], [8.802, 5.436, 18.884], [2.035, 3.312, 13.955], [4.334, 0.764, 14.235], [4.999, 5.868, 11.654]]}, "structure_after_r2SCAN": {"cell_angstrom": [10.5, 10.5, 29.0], "elements": "O O Si O Si O Si O O O O Si O Si O O Si O O O O O O Si O O O O Si O O O Si Si Si O O Si O O Si O Si O O Si Si O O Si O Si Si O Si Si O O O O O O O O O O O Si O O Si Si O O Hf Hf O O O Hf Hf O O O O Hf Hf O Hf O Hf Hf O O O O O O O Hf Hf O O O O O O O O O Hf Hf O O O Hf Hf O O Hf O Hf O O O O Hf O Hf Hf O Hf Hf O O O O O Hf O Hf O O O Sc O Sc O O Nd O Sc O Nd O O O O Nd O O Sc Nd O", "tags": "00001100111011010101000000110000100001011011001110101111010001100100101011122122111212212221211121221111211112211212122221222111222112221212122111111111111111111111", "positions_angstrom": [[2.664, 7.051, 7.433], [5.564, 3.476, 7.904], [6.219, 0.589, 6.934], [2.446, 10.055, 8.844], [4.412, 4.238, 11.661], [6.026, 0.287, 12.749], [6.163, 3.412, 6.404], [1.375, 8.033, 5.4], [5.444, 7.61, 17.184], [6.729, 6.651, 9.958], [9.989, 7.264, 12.195], [8.824, 4.387, 7.222], [2.214, 1.449, 13.06], [9.504, 2.555, 16.027], [7.292, 1.156, 8.046], [0.986, 5.733, 10.65], [5.41, 6.345, 5.91], [4.104, 7.225, 9.709], [6.736, 7.254, 5.601], [10.054, 10.436, 9.621], [0.376, 8.959, 7.652], [8.032, 5.595, 7.902], [9.531, 3.603, 8.462], [0.558, 3.048, 8.484], [3.46, 4.846, 8.483], [6.916, 9.828, 6.2], [9.985, 2.897, 20.052], [5.237, 3.693, 12.904], [0.179, 8.973, 6.053], [4.008, 6.889, 5.216], [3.392, 2.081, 8.505], [5.607, 4.732, 5.587], [1.28, 4.261, 11.211], [7.649, 8.38, 6.392], [3.836, 6.4, 8.36], [9.908, 4.815, 6.081], [5.872, 1.86, 5.937], [8.64, 7.458, 13.134], [5.21, 6.528, 7.509], [0.988, 8.335, 10.2], [6.762, 9.65, 11.88], [7.77, 8.082, 8.002], [5.384, 7.11, 10.713], [9.352, 6.896, 9.699], [9.162, 8.438, 5.754], [3.307, 0.58, 7.882], [7.957, 6.803, 8.941], [8.007, 8.891, 12.62], [0.396, 3.655, 12.394], [0.934, 4.253, 5.976], [2.784, 4.247, 11.905], [4.21, 3.451, 8.768], [8.112, 0.761, 9.495], [6.991, 1.968, 19.257], [0.83, 9.526, 9.081], [5.52, 9.133, 16.488], [0.987, 2.714, 5.354], [4.681, 3.436, 10.308], [1.383, 4.032, 7.505], [1.86, 5.415, 5.343], [4.829, 0.07, 7.63], [1.163, 3.129, 9.992], [7.292, 10.155, 10.37], [2.594, 0.757, 6.427], [7.766, 3.491, 6.422], [8.642, 1.975, 10.312], [0.278, 0.039, 5.547], [2.464, 6.873, 5.813], [6.75, 9.372, 15.521], [0.528, 1.597, 7.736], [0.073, 7.088, 10.717], [1.073, 1.298, 6.206], [4.75, 3.107, 20.059], [5.624, 8.462, 11.539], [0.018, 4.738, 19.042], [1.974, 8.127, 23.264], [0.503, 8.13, 21.87], [8.62, 7.766, 17.23], [8.474, 8.138, 21.663], [1.976, 1.125, 23.263], [8.89, 8.36, 19.181], [0.484, 8.222, 18.183], [1.861, 5.948, 19.583], [0.828, 9.878, 23.684], [10.257, 9.707, 20.126], [1.975, 4.623, 23.261], [9.891, 2.876, 22.148], [0.491, 2.54, 15.326], [7.228, 4.628, 23.248], [3.273, 6.376, 23.634], [4.638, 6.377, 22.158], [1.898, 9.504, 16.968], [3.272, 9.876, 23.639], [-0.173, 5.529, 17.193], [10.088, 2.502, 17.567], [6.1, 4.647, 15.356], [8.474, 1.127, 21.666], [4.78, 9.973, 20.112], [0.506, 4.626, 21.865], [4.636, 9.877, 22.16], [3.462, 4.684, 19.241], [4.595, 6.333, 19.967], [4.049, 9.136, 15.759], [4.226, 6.515, 14.343], [3.22, 8.131, 21.678], [2.944, 3.356, 15.524], [1.889, 7.605, 16.009], [5.361, 1.884, 15.312], [3.939, 2.189, 17.797], [5.75, 8.128, 21.864], [4.639, 2.876, 22.157], [1.823, 2.261, 17.034], [8.532, 1.289, 15.791], [5.752, 1.125, 21.871], [7.503, 6.335, 13.027], [9.893, 6.377, 22.146], [1.502, 7.85, 19.83], [8.525, 6.38, 23.616], [6.082, 9.875, 23.682], [7.227, 8.128, 23.249], [8.478, 4.629, 21.663], [6.897, 3.851, 19.736], [0.828, 2.877, 23.684], [8.523, 9.88, 23.626], [3.224, 1.124, 21.677], [8.703, -0.217, 18.256], [9.996, 1.05, 19.177], [10.002, 6.659, 19.986], [7.23, 1.126, 23.254], [9.89, 9.88, 22.151], [3.272, 2.873, 23.633], [5.107, 8.173, 19.221], [5.169, 1.186, 19.117], [5.752, 4.628, 21.863], [6.083, 2.881, 23.679], [0.83, 6.374, 23.679], [2.444, 0.64, 15.976], [8.523, 2.879, 23.619], [-0.066, 7.333, 16.273], [3.224, 4.623, 21.677], [4.778, 3.514, 16.387], [0.506, 1.128, 21.869], [6.084, 6.379, 23.677], [2.992, 8.529, 18.591], [3.726, 6.88, 16.12], [8.91, 1.252, 13.12], [5.76, 5.637, 13.68], [7.012, 7.928, 19.376], [5.504, -0.372, 17.775], [7.202, 2.299, 13.957], [0.063, 9.459, 16.041], [8.581, 9.852, 16.268], [3.715, 5.204, 17.327], [7.704, 5.527, 16.836], [8.622, 3.798, 15.534], [6.005, 4.276, 18.037], [1.783, 3.632, 18.62], [9.242, 7.401, 14.642], [10.411, 1.291, 11.73], [1.26, 0.63, 18.275], [8.429, 4.713, 18.853], [1.782, 3.099, 13.885], [4.017, 0.465, 14.194], [4.931, 5.814, 11.619]]}, "notes_on_the_results": {"known_limit": "Where our DFT code holds a lanthanide's 4f shell in the core, it uses pslibrary's PAW files with an added f projector. That projector was set by agreement with VASP, so a repeat in VASP isn't wholly independent. "}, "run_times": ["melt and quench of 2 cells with the learned potential PET-MAD, 64 runs (164 atoms): 2,202 to 6,378 s each on 4 vCPUs (AMD EPYC, Intel Xeon).", "r²SCAN relaxation in our DFT code, 128 runs (164 atoms): 132 to 704 s each on 16 vCPUs (AMD EPYC, Intel Xeon).", "HSE06 single point in our DFT code, 4 runs (164 atoms): 435 to 778 s each on 16 vCPUs (AMD EPYC)."]}